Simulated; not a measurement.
{"formula": "CaAu5Ga", "space_group": "I-4m2", "property": "band gap", "method": {"name": "HSE06, without phonons or spin–orbit coupling", "program": "dft", "known_error": "In our tests HSE06 closed several narrow gaps, of up to 0.3 eV, and an optical one of 0.75 eV. A zero can also be false where the real crystal has a lower symmetry."}, "structure": {"cell": {"a": 7.118, "c": 5.275}, "sites": [["Ca", "2a", 0, 0, 0], ["Au", "2c", 0, 0.5, 0.25], ["Au", "8g", 0.3034, 0.3034, 0], ["Ga", "2d", 0, 0.5, 0.75]], "relaxed_in": "r²SCAN", "starting_structure": "a calculated one, made by putting other elements into a structure from the Materials Project or the Crystallography Open Database and relaxing it with the learned potential PET-OMat"}, "values": {"band_gap_eV": 0.0, "band_gap_with_spin_orbit_eV": null}, "ground_state": {"method": "r²SCAN", "program": "dft", "energy_above_hull_meV_per_atom": 14, "band_gap_eV": 0.0, "band_gap_with_spin_orbit_eV": 0.0, "magnetic_order": "none"}, "notes_on_the_results": {"notes": ["HSE06 with spin–orbit coupling wasn't run, since so plain a metal would have no gap with it either."]}, "run_times": {"this_property": ["HSE06 single point with band energies (7 atoms, 5×5×5 k-mesh, bands at 8 k-points): 17 s on 16 vCPUs (AMD EPYC)."]}}